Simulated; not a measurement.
{"formula": "Co2MnGe", "space_group": "Fm-3m", "property": "vacancy", "of": {"defect": "Mn vacancy", "ends_as": "Co on Mn's site beside a vacancy of Co", "charge": 0}, "method": {"name": "r²SCAN supercell, relaxed in a fixed cell", "program": "dft", "known_error": "In 25 pure metals the vacancy's energy was 0.3 eV from the measured one on average and up to 1.1 eV off; no alloy or metallic compound was checked, and of magnetic compounds only two oxides, whose O vacancies were 0.3 and 0.9 eV too high."}, "notes": ["It is in a ferromagnetic supercell of 64 atoms that repeats every 9.8 Å.", "In the compound the chemical potential of Mn is at most its element's, and wherever it is lower, the vacancy costs less by as much.", "The remaining notes are on the crystal's structure and ground state.", "r²SCAN can give a metal moments that are too large, or that the real one lacks, and can choose the wrong order."], "structure": {"cell": {"a": 5.685}, "sites": [["Co", "8c", 0.25, 0.25, 0.25], ["Mn", "4a", 0, 0, 0], ["Ge", "4b", 0.5, 0.5, 0.5]], "relaxed_in": "r²SCAN", "starting_structure": "a calculated one from the Materials Project"}, "values": {"formation_energy_with_its_atom_put_in_its_element_eV": 1.62, "the_same_with_no_atom_moved_eV": 2.62, "element_as": "antiferromagnetic δ-Mn (space group Im-3m, lower in r²SCAN than its usual form)", "change_of_net_moment_muB": -0.8}, "ground_state": {"method": "r²SCAN", "program": "dft", "energy_above_hull_meV_per_atom": 0, "magnetic_order": "ferromagnetic"}, "notes_on_the_results": {"notes": ["Relaxing moves the nearest atoms: 8 Co by 0.04 to 2.34 Å inwards; 6 Ge by 0.03 Å outwards on average. One Co atom moves into the empty site and leaves its own, so the defect is an antisite beside a vacancy of Co. The distances that shorten by 0.4 Å or more, to under 3.6 Å, are 3 Co–Co from 2.84 to 2.37 Å, 3 Co–Co from 4.02 to 2.46 Å, 1 Co–Co from 4.92 to 2.50 Å and 3 Co–Ge from 4.71 to 2.95 Å.", "A learned potential (PET-OMat) gave DFT its first guess. It also pushed the atoms around this vacancy to look for other minima, and the lowest that it reached in that way led DFT to the form that counts. Such a search can miss a still lower one. Also relaxed: the same site from its first guess, 0.96 eV higher (its largest move is Ge's 0.03 Å)."]}, "run_times": {"this_property": ["The learned potential PET-OMat, relaxations of a supercell with a vacancy (63 atoms, 1 defect position): 27 s on 16 vCPUs (AMD EPYC).", "r²SCAN relaxation in a fixed cell, 3 runs (3×3×3 k-mesh, spin-polarised): from 44 s (63 atoms, 4 steps) to 3.7 min (63 atoms, 5 steps) on 16 vCPUs, summing to 6.2 min.", "r²SCAN single point, 2 runs (4 atoms, spin-polarised): 6 s (432 k-points) and 8 s (3,456 k-points) on 4 vCPUs (AMD EPYC).", "r²SCAN single point, 2 runs (63 atoms, spin-polarised): 84 s (3×3×3 k-mesh) and 6.2 min (6×6×6 k-mesh) on 16 vCPUs (AMD EPYC).", "Together these used 3.8 vCPU-hours.", "Its runs, timed or not, include those on the perfect crystal, but not any shared ones behind its element's energy."]}}